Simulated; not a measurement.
{"formula": "ScIn2", "space_group": "Pnma", "property": "optical response and colour of a metal", "method": {"name": "r²SCAN", "program": "dft", "known_error": "In our tests on 21 metals, its reflectance near 633 nm missed the measured one by 4 percentage points in the median, but by 19 to 28 in copper, TiN and AuAl₂, and in an earlier test by 38 in VN."}, "notes": ["The spectrum is that of independent particles, without local fields or spin–orbit coupling. The free electrons' damping isn't calculated, but taken as 0.1 eV. The transitions between bands are smeared by 0.1 eV, and their lifetimes, which would smooth peaks and dips, are left out.", "A reflectance is a flat surface's at normal incidence, and the colour is that of its mirror reflection in daylight. They and ε are means over polarisations. The film is free-standing and has that mean ε, and the sunlight is AM1.5G. The sphere is far smaller than the wavelength, and a value for a range is a mean over photon energy.", "The lowest plasmon is taken as the first energy at which ε₁ rises through zero with an ε₂ under 2, or under 5 if that zero is sharp. The strongest peak of energy loss can lie far higher. Over 8 eV ε₁ often grazes zero, so the plasmon can be many eV wide, and another zero could have counted. Its energy hasn't been tested against measurement."], "values": {"unscreened_plasma_energy_of_free_electrons_eV": 3.57, "least_unscreened_plasma_energy_over_polarisations_eV": 2.98, "polarisation_of_plasmon_and_onset": "along a", "lowest_plasmon_eV": 12.37, "interband_onset_eV": null, "reflectance_percent": {"450 nm": 54, "550 nm": 56, "633 nm": 56, "650 nm": 56}, "permittivity_at_633_nm": {"ε1": -0.94, "ε2": 21}, "interband_ε2": {"0.5 eV": 104, "0.75 eV": 56, "1 eV": 36, "1.25 eV": 28, "1.5 eV": 22, "2 eV": 21, "3 eV": 15, "5 eV": 7.8}, "plasmonic_quality_−ε1/ε2_at_633_nm": 0.05, "colour_CIELAB": {"L*": 80, "a*": -1, "b*": 2, "C*": 2}, "sunlight_absorbed_by_an_opaque_piece_percent": 38, "daylight_through_a_10_nm_film_percent": 22, "width_of_hyperbolic_range_eV": 0.0, "absorption_of_a_small_sphere_in_water_um2_per_um3": {"400 to 700 nm": 15, "700 to 1350 nm": 5.3}, "mean_interband_ε2_from_800_to_2500_nm": 44}, "structure": {"cell": {"a": 6.218, "b": 4.392, "c": 10.079}, "sites": [["Sc", "4c", 0.1298, 0.25, 0.1024], ["In", "4c", 0.1298, 0.25, 0.4283], ["In", "4c", 0.1343, 0.25, 0.7729]], "relaxed_in": "r²SCAN", "starting_structure": "a calculated one from the Alexandria database"}, "ground_state": {"method": "r²SCAN", "program": "dft", "energy_above_hull_meV_per_atom": 53, "magnetic_order": "none"}, "notes_on_the_results": {"notes": ["The free electrons' plasma energy is 3.57 eV (3.9 along a, 3.8 along b and 3.0 along c). The plasmon is given for light polarised along a, where the crystal conducts best. That polarisation's ε₁ first rises through zero at 1.87 eV, but with an ε₂ of 18 that is too damped to count as a plasmon. The lowest zero that is sharp, or has little loss, is the plasmon at 12.37 eV.", "For light polarised along a, the ε₂ of the transitions between bands is already over 1 at 0.3 eV, the lowest energy that is looked at, so no onset is given. A clear window, in which it stays under 1 just above the plasmon, is looked for only where the plasmon lies under 5 eV.", "At 633 nm, by axis, ε is 1.2 + 18i along a, 1.5 + 27i along b and −5.5 + 18i along c. Depending on the polarisation, it reflects 51% along a, 57% along b and 59% along c, a contrast of 8 points.", "The absorption of a small sphere of it in water has no strong, clear peak between 0.5 and 5 eV, but rises to 59 μm² per μm³ by 5 eV. The sphere's plasmon needs ε₁ near −3.5 and a small ε₂.", "From 1.49 eV to 2.34 eV, ε₁ is negative for one polarisation and positive for another. But to count as hyperbolic it has to be larger in size than ε₂ in both, and no such range is 0.05 eV wide. Within that stretch it comes nearest at 1.80 eV, where ε is −0.98 + 18i along a, 2.8 + 25i along b and −9.1 + 19i along c.", "The remaining notes are on the crystal's structure and ground state.", "The crystal lies 53 meV per atom above another structure of this formula, one from the Materials Project in space group Cmmm."]}, "run_times": {"this_property": ["r²SCAN single point with independent-particle optics (12 atoms, 210 k-points, 105-point k-mesh for the optics, 175 bands, k·p interpolation between the k-points): 2.0 min on 4 vCPUs (Intel Xeon)."]}}